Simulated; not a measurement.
{"formula": "PbZrO3", "space_group": "Pbam", "property": "a dopant's or impurity's charge states, levels and formation energy", "of": {"defect": "B on Zr's site"}, "series": ["Guests on Zr's site in PbZrO3 (Pbam)", "B on Zr's site in different crystals"], "results": {"r²SCAN": {"method": {"name": "r²SCAN supercell at one k-point, searched from several starting structures in PBEsol, corrected for its size, and set against HSE06's band edges, with the energies of the states that are stable or nearly so from a larger supercell of 160 atoms", "program": "VASP 6.6.1 for the supercells and the alignment of the band edges, and our DFT code for the host's permittivities, gap in HSE06 and competing phases, with our own scripts for the search, the relaxations and the size correction", "known_error": "As it's run here, 23 levels of single acceptors were 0.20 eV from measured ones on average, or 48% of their mean depth, and mostly too deep. It gave no value for 1 more, which may be the harder ones. The tests of the method as it's run here weren't blind: the calculation, and our rules for which values count, were refined after results on those cases had been seen, though nothing was fitted to them. With earlier builds and no larger supercell, a blind test missed our pass mark on 15 acceptors, whose depths were 0.20 eV from measured ones on average (75% of the mean depth), and mostly too large. Formation energies were checked only for 8 interstitial 3d metals in Si, and were 0.43 eV (16%) from measured ones on average, and mostly too low.", "formation_energies": "They are VASP's, all lowered by 0.08 eV, which is our DFT code's difference from it on single points at a charge of −1, each with its own elements. That is because VASP's PAW files here are lighter."}, "values": {"host_band_gap_in_HSE06_eV": 3.85, "stable_charges": [1, -1, -5], "further_charges_may_be_stable": true, "transition_levels": [{"charges": "+1/-1", "above_valence_band_eV": 0.73, "below_conduction_band_eV": 3.12}, {"charges": "-1/-5", "above_valence_band_eV": 3.56, "below_conduction_band_eV": 0.29}], "formation_energy_with_fermi_level_at_valence_band_top_eV": {"+1": 1.57, "-1": 3.03, "-2": 6.86, "-3": 10.28, "-4": 13.81, "-5": 17.29}, "growth_for_these_energies": {"favours_the_defect": "most", "chemical_potentials_from_elements_at_0_K_eV": {"B": -5.11, "Zr": -9.04}, "in_equilibrium_with": ["the phases into which the crystal would decompose, in its place", "O₂ gas at 1000 K and 1 bar", "solid PbO from the Materials Project", "solid Pb₈O₃(B₂O₅)(BO₃)₂ from the Materials Project", "solid ZrO₂ from the Materials Project"]}}, "bader_charges": {"method": "Bader's partition of r²SCAN's density in our DFT code, on VASP's structures and spins, in units of e. They are usually much smaller than formal charges.", "by_the_cell's_charge": {"+1": {"guest": 2.4, "atom_that_it_replaces": 2.67, "nearest_neighbours": [{"element": "O", "count": 3, "mean_charge": -1.53, "in_the_perfect_crystal": -1.35}]}, "−1": {"guest": 2.41, "atom_that_it_replaces": 2.67, "nearest_neighbours": [{"element": "O", "count": 3, "mean_charge": -1.54, "in_the_perfect_crystal": -1.35}]}, "−5": {"guest": 2.39, "atom_that_it_replaces": 2.67, "nearest_neighbours": [{"element": "O", "count": 3, "mean_charge": -1.55, "in_the_perfect_crystal": -1.35}]}}}, "second_code": {"method": "Our DFT code repeated the stable states in r²SCAN as single points on VASP's structures and spins, with its own PAW files and its own energies of the elements. It then searched each for a lower electronic state, with the spin free and the atoms held. The structures, the band edges, any change in a larger supercell and any hydrogen-like estimate are taken from the first calculation, so those aren't checked.", "levels_above_valence_band": {"(+1/−1)": {"VASP_eV": 0.73, "dft_eV": 0.75, "difference_as_percent_of_the_gap": 0.4}, "(−1/−5)": {"VASP_eV": 3.56, "dft_eV": 3.55, "difference_as_percent_of_the_gap": -0.3}}, "formation_energy_from_the_elements_in_mid_gap": {"VASP_eV": 5.11, "dft_eV": 5.03, "difference_as_percent": -1.5}, "search_by_charge": {"+1": "It found no state more than 0.05 eV lower.", "−1": "It found no state more than 0.05 eV lower.", "−5": "It found no state more than 0.05 eV lower."}}, "g0w0": {"method": "Our DFT code ran G₀W₀ from r²SCAN, without spin–orbit coupling, on the host's own cell, with a k-mesh of 3×2×2, and on the defect's closed shells, with the supercell's 80 sites and one k-point. A closed shell's quasiparticle gives the level with the atoms held, and our own code corrects that for the cell's size, taking its charge as a point. VASP's energy of the relaxation that follows is added where an electron leaves, and subtracted where one arrives. A level that takes several electrons at once is the mean of its steps. These levels weren't converged in the cell's size or checked against measurements, and a d or f level can depend strongly on the functional from which G₀W₀ starts.", "host's_gap_eV": 4.21, "levels": {"(−1/−5)": {"r²SCAN's_level_as_percent_of_HSE06's_gap": 92, "no_value_in_G₀W₀": "Some of the charge went to a band."}}}}, "HSE06": {"method": {"name": "HSE06 supercell at one k-point, with the atoms relaxed from where r²SCAN left them after a search in PBEsol, and corrected for its size, with r²SCAN's changes of energy in a larger supercell of 160 atoms", "program": "Our DFT code, after the semilocal runs in VASP 6.6.1, with our own scripts for the search, the relaxations and the size correction", "known_error": "As it's run here, 22 levels of single acceptors were 0.12 eV from measured ones on average, or 29% of their mean depth. It gave no value for 2 more, which may be the harder ones. The tests of the method as it's run here weren't blind: the calculation, and our rules for which values count, were refined after results on those cases had been seen, though nothing was fitted to them."}, "values": {"host_band_gap_eV": 3.93, "stable_charges": [1, -1, -5], "further_charges_may_be_stable": true, "transition_levels": [{"charges": "+1/-1", "above_valence_band_eV": 0.68, "below_conduction_band_eV": 3.25}, {"charges": "-1/-5", "above_valence_band_eV": 3.56, "below_conduction_band_eV": 0.36}]}}, "DD-RSH-CAM": {"method": {"name": "DD-RSH-CAM supercell at one k-point, with the atoms relaxed from where r²SCAN left them after a search in PBEsol, and corrected for its size, with r²SCAN's changes of energy in a larger supercell of 160 atoms", "program": "Our DFT code, after the semilocal runs in VASP 6.6.1, with our own scripts for the search, the relaxations and the size correction", "known_error": "As it's run here, 20 levels of single acceptors were 0.53 eV from measured ones on average, or 122% of their mean depth, and mostly too deep. We count that as a miss. It gave no value for 4 more, which may be the harder ones. The tests of the method as it's run here weren't blind: the calculation, and our rules for which values count, were refined after results on those cases had been seen, though nothing was fitted to them."}, "values": {"stable_charges": null, "transition_levels": null}}}, "formation_energy_from_the_elements_in_mid_gap": {"about": "The guest comes from its element at 0 K, and any atom that it replaces returns to its own, so no compound limits their chemical potentials. The Fermi level is in the middle of HSE06's gap, and each method has its own lowest charge there. The elements have r²SCAN's structures and magnetic orders in each method, but for weak moments and moves worth under 0.05 eV, and any change that r²SCAN found in a larger supercell is added in each. Unless it's noted otherwise, the r²SCAN and rev-vdW-DF2 values are VASP's, shifted by our DFT code's difference from it on single points in r²SCAN. The HSE06 value comes from the same code and supercells as its levels, with no dispersion forces. The rev-vdW-DF2 value comes from single points in VASP on r²SCAN's structures and spins, at each charge within 0.5 eV of the lowest in r²SCAN. HSE06's and rev-vdW-DF2's formation energies haven't been checked against measurements. HSE06's value rests on elemental Zr, and a hybrid is poorly suited to a metal with partly filled d bands.", "r²SCAN": {"program": "VASP, shifted towards our DFT code", "charge": -1, "energy_eV": 5.03}, "HSE06": {"program": "our DFT code", "charge": -1, "energy_eV": 4.73, "by_charge_with_fermi_level_at_valence_band_top_eV": {"+1": 5.34, "−1": 6.7, "−5": 20.95}}, "rev-vdW-DF2": {"program": "VASP, shifted towards our DFT code", "charge": -1, "energy_eV": 4.83}, "agreement": {"on_the_sign": "they agree", "spread_eV": 0.3, "spread_as_percent_of_the_mean_size": 6}}, "explaining_quantities": {"about": "These are for the first supercell, and the charges that came out stable, except those whose energy is only an estimate. Each functional relaxes from the last one's structure, and stops once it's predicted to gain under 8 meV more (16 in r²SCAN, after its first step), so distances may be a few hundredths of an Å off its own minimum, or still the last one's. One k-point can split bonds that should be equal, by as much as 6% for a soft centre in a narrow gap, and so a splitting of that size doesn't show a real distortion. A guest's move off its site may be false too. Orbitals are Kohn–Sham ones at the supercell's one k-point, which misses the band edges, and count from that functional's own valence-band top with no correction for the cell's charge, so they aren't transition levels. The nearest atoms needn't all be bonded.", "host_band_edges_on_r²SCAN's_structure_with_the_mean_potentials_aligned": {"r²SCAN": {"valence_band_top_eV": 0.0, "conduction_band_bottom_eV": 3.27}, "HSE06": {"valence_band_top_eV": -0.44, "conduction_band_bottom_eV": 3.41}}, "host_static_permittivity_in_r²SCAN_principal_values": [45.6, 101.4, 156.6], "r²SCAN": {"moments_and_shares": "within VASP's atomic spheres", "nearest_atoms_of_the_replaced_atom_Å": {"O": [2.05, 2.06, 2.1, 2.11, 2.16, 2.21]}, "by_charge": {"+1": {"nearest_atoms_Å": {"O": [1.4], "Pb": [2.87, 3.0, 3.1]}, "guest_off_its_site_Å": 1.17, "largest_move_of_a_host_atom_Å": 0.87, "the_cell's_moment_μB": 0, "highest_filled_orbital": {"eV": -0.17, "percent_on_the_guest": 0}, "lowest_empty_orbital": {"eV": 1.56, "percent_on_the_guest": 0}}, "-1": {"nearest_atoms_Å": {"O": [1.4, 1.4, 2.95, 3.11], "Pb": [2.87]}, "guest_off_its_site_Å": 1.15, "largest_move_of_a_host_atom_Å": 0.81, "the_cell's_moment_μB": 0, "highest_filled_orbital": {"eV": -0.22, "percent_on_the_guest": 0}, "lowest_empty_orbital": {"eV": 3.73, "percent_on_the_guest": 1}}, "-5": {"nearest_atoms_Å": {"O": [1.37, 1.38, 1.38, 3.04], "Pb": [2.83, 2.97]}, "guest_off_its_site_Å": 1.32, "largest_move_of_a_host_atom_Å": 1.11, "the_cell's_moment_μB": 0, "highest_filled_orbital": {"eV": 2.74, "percent_on_the_guest": 1}, "lowest_empty_orbital": {"eV": 3.68, "percent_on_the_guest": 0}}}}, "HSE06": {"moments_and_shares": "Hirshfeld's and Voronoi's, in our DFT code", "nearest_atoms_of_the_replaced_atom_Å": {"O": [2.03, 2.05, 2.09, 2.11, 2.16, 2.22]}, "by_charge": {"+1": {"nearest_atoms_Å": {"Pb": [2.87, 2.99, 3.07]}, "guest_off_its_site_Å": 1.19, "largest_move_of_a_host_atom_Å": 0.83, "the_cell's_moment_μB": 0, "highest_filled_orbital": {"eV": -0.22, "percent_on_the_guest": 0}, "lowest_empty_orbital": {"eV": 2.47, "percent_on_the_guest": 0}}, "-1": {"nearest_atoms_Å": {"O": [1.4, 2.97, 3.16], "Pb": [2.86]}, "guest_off_its_site_Å": 1.16, "largest_move_of_a_host_atom_Å": 0.83, "the_cell's_moment_μB": 0, "highest_filled_orbital": {"eV": -0.3, "percent_on_the_guest": 0}, "lowest_empty_orbital": {"eV": 4.38, "percent_on_the_guest": 1}}, "-5": {"nearest_atoms_Å": {"O": [1.36, 1.38, 1.38, 3.09], "Pb": [2.83, 2.96]}, "guest_off_its_site_Å": 1.35, "largest_move_of_a_host_atom_Å": 1.13, "the_cell's_moment_μB": 0, "highest_filled_orbital": {"eV": 3.0, "percent_on_the_guest": 1}, "lowest_empty_orbital": {"eV": 4.35, "percent_on_the_guest": 0}}}}, "DD-RSH-CAM": {"moments_and_shares": "Hirshfeld's and Voronoi's, in our DFT code", "nearest_atoms_of_the_replaced_atom_Å": {"O": [2.01, 2.05, 2.09, 2.1, 2.13, 2.25]}, "by_charge": {"+1": {"is_settled": false, "nearest_atoms_Å": {"O": [1.38, 1.38], "Pb": [2.9, 2.96, 3.05]}, "guest_off_its_site_Å": 1.19, "largest_move_of_a_host_atom_Å": 0.86, "the_cell's_moment_μB": 0, "highest_filled_orbital": {"eV": -0.25, "percent_on_the_guest": 0}, "lowest_empty_orbital": {"eV": 3.13, "percent_on_the_guest": 0}}, "-1": {"is_settled": false, "nearest_atoms_Å": {"O": [1.38, 1.38, 3.1, 3.13], "Pb": [2.92]}, "guest_off_its_site_Å": 1.12, "largest_move_of_a_host_atom_Å": 0.8, "the_cell's_moment_μB": 0, "highest_filled_orbital": {"eV": -0.36, "percent_on_the_guest": 0}, "lowest_empty_orbital": {"eV": 4.95, "percent_on_the_guest": 1}}, "-5": {"is_settled": false, "nearest_atoms_Å": {"O": [1.35, 1.37, 1.37, 3.14], "Pb": [2.82, 2.96]}, "guest_off_its_site_Å": 1.37, "largest_move_of_a_host_atom_Å": 1.08, "the_cell's_moment_μB": 0, "highest_filled_orbital": {"eV": 3.13, "percent_on_the_guest": 1}, "lowest_empty_orbital": {"eV": 4.91, "percent_on_the_guest": 0}}}}}, "structure": {"host": {"relaxed_in": "r²SCAN", "relaxed_by": "our DFT code", "cell": {"a": 5.916, "b": 11.826, "c": 8.22}, "sites": [["Pb", "4g", 0.2027, 0.1301, 0], ["Pb", "4h", 0.1936, 0.1242, 0.5], ["Zr", "8i", 0.2397, 0.3762, 0.2504], ["O", "4e", 0, 0, 0.2963], ["O", "4f", 0, 0.5, 0.2687], ["O", "4g", 0.1987, 0.9032, 0], ["O", "4h", 0.2235, 0.8446, 0.5], ["O", "8i", 0.0328, 0.2382, 0.2205]], "starting_structure": "a measured one from the Crystallography Open Database"}, "defect_in_r²SCAN": {"supercell_vectors_Å": [[-5.916, 0.0, 8.22], [5.916, 0.0, 8.22], [0.0, 11.826, 0.0]], "the_16_nearest_atoms_from_the_guest_by_charge_Å": {"+1": [["O", 0.89, 0.05, -1.06], ["O", -0.54, -1.22, 0.4], ["O", -0.51, 1.17, 0.58], ["Pb", -2.39, -0.3, -1.55], ["Pb", -1.8, -0.33, 2.38], ["Pb", 0.66, -2.81, -1.12], ["O", 2.51, -1.74, 0.62], ["O", 0.74, -0.77, 2.98], ["O", 2.81, 1.01, 1.12], ["Pb", 1.18, 2.75, -1.38], ["Zr", -2.03, 2.71, 0.69], ["O", -0.55, -1.73, -2.95], ["Zr", 0.84, -0.21, -3.38], ["Pb", 3.42, -0.28, -0.98], ["O", -0.49, 1.36, -3.29], ["O", -2.47, 2.46, -1.34]], "-1": [["O", -0.36, -1.18, -0.65], ["O", -0.55, 1.23, -0.39], ["O", 0.77, -0.09, 1.17], ["Pb", -2.41, -0.16, 1.55], ["O", 2.38, 1.7, -0.42], ["O", 1.27, 0.13, -2.84], ["O", 2.8, -1.42, -0.95], ["Pb", 1.24, 2.81, 1.33], ["Pb", 0.91, -2.22, -2.37], ["Pb", 0.64, -3.0, 1.42], ["Pb", 3.35, -0.05, 0.88], ["Pb", -2.25, -0.19, -2.65], ["O", -1.83, -2.63, 1.38], ["Zr", -1.95, 2.86, -0.63], ["Zr", 0.92, 0.01, 3.41], ["O", -3.26, -1.31, -0.85]], "-5": [["O", -0.57, 1.14, 0.51], ["O", -0.16, -1.24, 0.58], ["O", 0.62, 0.02, -1.24], ["Pb", -2.16, 0.37, -1.8], ["Pb", 1.0, -2.39, -1.46], ["O", 1.33, 0.02, 2.73], ["O", 2.94, -1.1, 0.31], ["Pb", -2.04, 0.31, 2.5], ["Pb", 1.41, 2.7, -1.16], ["O", -3.06, -1.04, 0.53], ["Zr", -1.84, -2.67, 0.59], ["O", 2.78, 1.89, 0.68], ["O", -1.49, -2.82, -1.46], ["Zr", -1.47, 3.18, 0.57], ["Zr", 1.18, 0.38, -3.45], ["Pb", 0.85, -2.46, 2.63]]}}}, "notes": {"on all the methods": ["The perfect crystal gains by a distortion that a defect or a carrier set off in another calculation, so it is probably unstable at 0 K. These numbers count from the undistorted form, and a state whose cell has taken up that distortion comes out too low.", "Charges from +1 to −5 were calculated, in a supercell of 80 atoms whose images lie 10.1 Å apart. There, at one mean-value k-point, away from Γ, VASP relaxed 178 defect structures with PBEsol, and then, with r²SCAN, the best at each charge that the defect held. A relaxation stops, often at its first step in the second functional, once it is predicted to gain under 4 meV more in the first or 8 meV in the second (16 after its first step), and that gain is counted. One that runs out of steps may have up to 50 meV left. The size correction (after Kumagai and Oba) uses a static permittivity of 46 to 157 by axis. Of the structures in PBEsol, 84 began from random distortions, at charges of +1, 0, −1, −2, −3, −4 and −5, and eight of these came to no usable end. Where PBEsol left other forms near the best there, the lowest few were relaxed in r²SCAN too. Next, nine in PBEsol began from the best structure of a nearby charge. Last, at +1, 16 in PBEsol began with two of the host's O atoms joined. That stage found no clearly lower state that is counted. Since the first supercell's size can decide between close structures, two more of them, at a charge of −3, were relaxed in r²SCAN in a larger one too. No clearly lower state came of that.", "Every value leaves out spin–orbit coupling, which in r²SCAN narrows the host's gap by 0.29 eV (9%).", "The host was relaxed with its symmetry kept. On a coarser k-mesh that both codes took, VASP's gap with the supercell's PAW files differs from our DFT code's in HSE06 by +0.016 eV (+0.4%), and in DD-RSH-CAM by +0.048 eV (+1.1%). The conduction-band bottom is set by our DFT code's gap, so depths below it from VASP's cells would change by as much against VASP's own.", "DD-RSH-CAM's share of exact exchange comes from the electronic permittivity in r²SCAN, and wasn't made self-consistent. Fitted to the screening in the random-phase approximation on r²SCAN's bands, its inverse range is 1.36 Å⁻¹.", "The search can still miss a lower structure. In 91 settled defects of a random sample, twelve further random starting structures at each charge that they held lowered the least energy at some Fermi level by over 0.1 eV in 11, in r²SCAN's first supercell. The median of those falls was 0.4 eV (17% of the gap), and the largest 1.9 eV. Counting unstable charges too, 27 of 424 states fell by over 0.1 eV. This record's values include no such further random structures.", "To scale any error here, 0.1 eV is 2.6% of this crystal's gap in HSE06. The tests and other runs of ours that the methods' notes cite mostly used earlier builds of the programs."], "on r²SCAN": ["Aligned by the mean electrostatic potential, HSE06's valence-band top lies 0.45 eV below r²SCAN's, and its conduction-band bottom 0.14 eV above r²SCAN's, whose gap is 3.27 eV with the supercell's settings. Unless it is said below, a deep level stays put while those edges move, so its depth changes by that edge's shift.", "With r²SCAN, VASP also relaxed the states that are stable or nearly so in a larger supercell, of 160 atoms whose images lie 14.4 Å apart, and corrected them likewise. That changed their energies by +0.08 eV at +1, +0.05 eV at 0, −0.15 eV at 0 with the hole trapped, −0.17 eV at −1, −0.14 eV at −2, −0.08 eV at −3, −0.05 eV at −4 and −0.20 eV at −5. The results include those changes, while the structures and the relaxation that follows a capture are the first cell's. Any other charge takes the change of the nearest one that was repeated without a trapped carrier. Counting from the valence-band top, the first cell alone gave (+1/−1) at 0.85 eV; (−1/−4) at 3.55 eV; (−4/−5) at 3.63 eV. A still larger cell might move (+1/−1) and the formation energy by up to as much again, either way.", "The level (+1/−1) takes more than one electron at once (negative U), and there the charge 0 lies 0.31 eV higher with its hole self-trapped (and its self-interaction taken out). The level (−1/−5) takes more than one electron at once (negative U), and there the charge −2 lies 0.26 eV higher, −3 lies 0.12 eV higher and −4 lies 0.08 eV higher.", "At a charge of −1, it has 3 O at 1.40 Å, where Zr had 6 O at 2.04 to 2.21 Å (of which 3 O are now 2.95 to 3.28 Å away), and lies 1.1 Å off the site, and one Pb atom has moved 0.8 Å towards the defect's site. At a charge of −5, it has 3 O at 1.38 Å, where Zr had 6 O at 2.04 to 2.21 Å (of which 3 O are now 3.04 to 3.43 Å away), and lies 1.3 Å off the site, and one O atom has moved 1.1 Å off its site.", "At a charge of −3 it or the atoms near it can rearrange, but the best such structure that was found misses being stable by 0.12 eV where it comes nearest: it has 3 O at 1.38 Å, where Zr had 6 O at 2.04 to 2.21 Å (of which 3 O are now 3.02 to 3.45 Å away), and lies 1.3 Å off the site, and one O atom has moved 1.2 Å off its site.", "These energies put the crystal 34 meV per atom above its competing phases of other formulas, so it is taken as level with them, which narrows the chemical potentials' range or fixes them.", "The following capture's numbers are only for information, and aren't settled, since one of its two states is never stable. At a charge of 0 the defect can capture an electron from the conduction-band bottom, which frees 3.43 eV. The atoms then move, by 7.7 amu^½ Å in mass-weighted distance, and give 1.00 eV to phonons, so the emission peaks at 2.43 eV. Of that relaxation, 0.29 eV is the correction for the cell's size, mostly for the ions' polarisation beyond it. The motion and its forces are only those within the cell. By the forces that set off that motion, the phonons' mean energy is 51 meV, and so the Huang–Rhys factor is 20. That makes the band 0.53 eV wide at half its height in the cold, and 0.61 eV at 300 K. The two states' parabolas cross 1.5 eV up, which is the classical barrier to capture without light. Any error in HSE06's gap passes into these energies. This capture is at the level (0/−1), 0.43 eV above the valence-band top and 3.43 eV below the conduction-band bottom. That isn't among the levels above, since the state at a charge of 0 misses being stable by 0.31 eV where it comes nearest. In that state the hole traps itself. 32% of its orbital is on one Pb, with 46% in all on three O nearby. The Pb's 3 bonds to O, of 2.35 to 2.55 Å, shorten by between 0.14 and 0.20 Å. The Pb moves 0.25 Å relative to those neighbours.", "At a charge of +1, −3 and −5 at least one starting structure didn't settle, or moved atoms too far out for this cell, and is left out. That near the conduction-band bottom, and at so high a charge, (−1/−5) may not lie in the gap at all, given the error of the correction for the cell's size. At a charge of −5 the correction for the cell's size is 1.4 eV. It takes the charge as a point, and hasn't been tested here at so high a charge, so what rests on that state is less sure than usual.", "With the Fermi level at the valence-band top, the formation energy is 2.60 eV at a charge of 0. By these runs that charge is never stable.", "O₂ is taken as no richer than at 1000 K and 1 bar, and all else is at 0 K. With the Fermi level less than 0.83 eV below the conduction-band bottom its energy is below zero, so it would form until it had pushed the Fermi level back.", "In such a compound of Pb, HSE06's gap may be too wide as well as too narrow, and the levels' depths err with it. The edges' error also passes into the formation energies of charged states, and of those with a shallow or localised carrier.", "The chemical potentials rest on energies at 0 K in r²SCAN, by our DFT code, of the elements, the host and any competing phases, each relaxed within its symmetry and searched for lower magnetic states in small cells. Those phases were picked from lists of known and predicted crystals by earlier calculations and learned potentials' estimates, so one may have been missed. Unmeasured cells that seem to be only the host with a little of the guest weren't counted.", "Between the charges +1 and −1 this B's Bader charge changes by only 0.01 e, so the carriers that make that difference probably lie mostly on the host's atoms.", "Between the charges −1 and −5 this B's Bader charge changes by only 0.02 e, so the carriers that make that difference probably lie mostly on the host's atoms.", "This B has no valence electron left to give once the defect's charge is −1, so at +1 the further holes are on the host's atoms.", "Only the nearest neighbours are listed, so longer bonds may be left out."], "on HSE06": ["Our DFT code then relaxed the perfect cell and eight of the defect's structures in HSE06, on the same lattice. The perfect cell's atoms moved by up to 0.05 Å, which gained 0.08 eV, and the defect's structures were given the same moves beforehand. The valence-band top and the gap of 3.92 eV are HSE06's by our DFT code for the crystal's own cell, whose atoms were relaxed likewise, but on a k-mesh and with its symmetry kept. That widened the gap by 0.07 eV.", "At each structure's end our DFT code searched for a lower electronic state, with the net spin free. The atoms were held in that search, so it can miss a state that is lower only once they have moved. For the states that count it found none more than 0.03 eV lower.", "With r²SCAN, VASP also relaxed the states that are stable or nearly so in a larger supercell, of 160 atoms whose images lie 14.4 Å apart, and corrected them likewise. That changed their energies by +0.08 eV at +1, −0.15 eV at 0, −0.17 eV at −1, −0.14 eV at −2, −0.08 eV at −3, −0.05 eV at −4 and −0.20 eV at −5. HSE06 wasn't run in that cell, and its energies at those charges are given the same changes. A still larger cell might move a level by up to as much again, either way. Any other charge takes the change of the nearest one that was repeated without a trapped carrier. Where its own hole is spread and not trapped, that state takes the change of the one without it.", "As the Fermi level rises through the gap, the defect's charge goes from +1 to −1, then −5. (+1/−1) lies 0.68 eV above the valence-band top and 3.25 eV below the conduction-band bottom. It takes more than one electron at once (negative U), and there the charge 0 lies 0.25 eV higher. (−1/−5) lies 3.56 eV above the valence-band top and 0.36 eV below the conduction-band bottom. It takes more than one electron at once (negative U), and there the charge −2 lies 0.32 eV higher, −3 lies 0.02 eV higher and −4 lies 0.12 eV higher.", "Counting from the valence-band top, the study from r²SCAN's energies, in HSE06's gap of 3.85 eV on r²SCAN's structure, has (+1/−1) at 0.73 eV; (−1/−5) at 3.57 eV.", "At a charge of −5, it has 3 O at 1.37 Å, where Zr had 6 O at 2.03 to 2.22 Å (of which 3 O are now 3.09 to 3.48 Å away), and lies 1.3 Å off the site, and one O atom has moved 1.1 Å off its site.", "At a charge of −3 it can rearrange, but the best such structure that was found misses being stable by 0.02 eV where it comes nearest: it has 3 O at 1.37 Å, where Zr had 6 O at 2.03 to 2.22 Å (of which 3 O are now 3.04 to 3.50 Å away), and lies 1.3 Å off the site, and one O atom has moved 1.2 Å off its site.", "The defect's own relaxation in HSE06 gained 0.07 eV at +1, 0.07 eV at 0, 0.05 eV at −1, 0.06 eV at −2, 0.12 eV at −3, 0.07 eV at −4 and 0.07 eV at −5.", "The following capture's numbers are only for information, and aren't settled, since one of its two states isn't counted as stable. At a charge of 0 the defect can capture an electron from the conduction-band bottom, which frees 3.49 eV. Of that relaxation, 0.30 eV is the correction for the cell's size, mostly for the ions' polarisation beyond it. The motion and its forces are only those within the cell. By the forces that set off that motion, the phonons' mean energy is 51 meV, and so the Huang–Rhys factor is 23. That makes the band 0.58 eV wide at half its height in the cold, and 0.66 eV at 300 K. The two states' parabolas cross 1.1 eV up, which is the classical barrier to capture without light. Any error in HSE06's gap passes into these energies. This capture is at the level (0/−1), 0.43 eV above the valence-band top and 3.49 eV below the conduction-band bottom. That isn't among the levels above, since the state at a charge of 0 misses being stable by 0.25 eV where it comes nearest.", "At a charge of +1, −3 and −5 at least one starting structure didn't settle, or moved atoms too far out for this cell, and is left out. At a charge of −5 the correction for the cell's size is 0.6 eV. It takes the charge as a point, and hasn't been tested here at so high a charge, so what rests on that state is less sure than usual.", "In such a compound of Pb, HSE06's gap may be too wide as well as too narrow, and the levels' depths err with it.", "This B has no valence electron left to give once the defect's charge is −1, so at +1 the further holes are on the host's atoms.", "Only the nearest neighbours are listed, so longer bonds may be left out."], "on DD-RSH-CAM": ["Our DFT code then relaxed the perfect cell and eight of the defect's structures in DD-RSH-CAM, on the same lattice. The perfect cell's atoms moved by up to 0.17 Å, which gained 0.35 eV, and the defect's structures were given the same moves beforehand. The valence-band top and the gap of 4.42 eV are DD-RSH-CAM's by our DFT code for the crystal's own cell, whose atoms were relaxed likewise, but on a k-mesh and with its symmetry kept. That widened the gap by 0.08 eV. DD-RSH-CAM's share of exact exchange falls from 100% at short range to 18% at long range, which is the inverse of the crystal's electronic permittivity, and is half way between at 0.4 Å. Where a band edge is made of d levels whose shell isn't full, DD-RSH-CAM's gap can be far too wide: by 1 to 3 eV in the monoxides from MnO to NiO (Liu et al., 2020, J. Phys.: Condens. Matter 32, 015502). In our tests it is 0.7 eV too wide in TiO₂, whose shell is empty, and in LiCoO₂, whose cobalt has no moment, it is 6.5 eV where HSE06 gives 4.2.", "At each structure's end our DFT code searched for a lower electronic state, with the net spin free. The atoms were held in that search, so it can miss a state that is lower only once they have moved. For the states that count it found none more than 0.03 eV lower.", "With r²SCAN, VASP also relaxed the states that are stable or nearly so in a larger supercell, of 160 atoms whose images lie 14.4 Å apart, and corrected them likewise. That changed their energies by +0.08 eV at +1, −0.15 eV at 0, −0.17 eV at −1, −0.14 eV at −2, −0.08 eV at −3, −0.05 eV at −4 and −0.20 eV at −5. DD-RSH-CAM wasn't run in that cell, and its energies at those charges are given the same changes. A still larger cell might move a level by up to as much again, either way. Any other charge takes the change of the nearest one that was repeated without a trapped carrier. Where its own hole is spread and not trapped, that state takes the change of the one without it.", "Its levels in DD-RSH-CAM aren't settled, since the perfect crystal itself gains 0.30 eV in that hybrid, on r²SCAN's lattice, by the distortion that the defect sets off.", "Counting from the valence-band top, the study from r²SCAN's energies, in HSE06's gap of 3.9 eV, has (+1/−1) at 0.73 eV; (−1/−5) at 3.57 eV. That puts (+1/−1) 3.12 eV and (−1/−5) 0.29 eV below HSE06's conduction-band bottom.", "These further numbers aren't settled. By DD-RSH-CAM's own states, at +1, 0, −1, −2, −3, −4 and −5, the metastable (0/−1) lies 0.54 eV above the valence-band top, (+1/−1) lies 0.76 eV above the valence-band top and (−1/−5) lies 0.44 eV below the conduction-band bottom."]}, "run_times": ["HSE06 single point, with a search for lower states, in our DFT code, 2 runs (80 atoms): 229 to 677 s each on 8 vCPUs (AMD EPYC).", "HSE06 relaxation, with a search for lower states, in our DFT code, 9 runs (80 atoms): 564 to 4,027 s each on 8 vCPUs (AMD EPYC, Intel Xeon).", "HSE06 band edges of the host in our DFT code (40 atoms): 43 s on 16 vCPUs (AMD EPYC).", "HSE06 relaxation of the host's own cell in our DFT code (40 atoms): 519 s on 8 vCPUs (Intel Xeon).", "HSE06 band edges of the host in our DFT code (40 atoms): 272 s on 8 vCPUs (Intel Xeon).", "DD-RSH-CAM single point, with a search for lower states, in our DFT code (80 atoms): 1,486 s on 8 vCPUs (Intel Xeon).", "DD-RSH-CAM relaxation, with a search for lower states, in our DFT code, 10 runs (80 atoms): 2,408 to 13,172 s each on 8 vCPUs (AMD EPYC, Intel Xeon).", "DD-RSH-CAM band edges of the host in our DFT code (40 atoms): 105 s on 16 vCPUs (AMD EPYC).", "DD-RSH-CAM relaxation of the host's own cell in our DFT code (40 atoms): 431 s on 8 vCPUs (AMD EPYC).", "DD-RSH-CAM band edges of the host in our DFT code (40 atoms): 444 s on 8 vCPUs (Intel Xeon).", "HSE06 single point of a reference in our DFT code, 2 runs (2 to 12 atoms): 20 to 41 s each on 8 vCPUs (AMD EPYC).", "r²SCAN single point, with a search for lower states, in our DFT code, 4 runs (80 atoms): 66 to 178 s each on 8 vCPUs (AMD EPYC, Intel Xeon).", "r²SCAN single point of a reference in our DFT code, 2 runs (2 to 12 atoms): 4 to 8 s each on 8 vCPUs (AMD EPYC).", "G₀W₀ of the host in our DFT code (40 atoms): 79 s on 16 vCPUs (AMD EPYC).", "G₀W₀ of a doped supercell in our DFT code, 3 runs (80 atoms): 82 to 447 s each on 16 vCPUs (AMD EPYC, Intel Xeon)."]}